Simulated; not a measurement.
{"subject": "A step of wet etching: the B–O bond of B(OH)₂–OSi(OH)₃, attacked in water by H₃O⁺ (hydrolysis), with 4 further water molecules", "context": "The cluster is a free molecule that stands for one site of borosilicate glass, with no lattice to hold it. The etchant is met in acid baths. Clusters and etchants are crossed systematically, so this needn't be a workable etch, and one step's rate isn't a film's etch rate.", "cluster_smiles": "O[Si](O)(O)[O:2][B:1](O)O", "etchant_smiles": "[OH3+:3]", "numbered_atoms": "1 is the centre, 2 leaves it, and 3 or an atom like it attacks. Protons on N, O, S and halogens are free to move, so the names are of the starting forms.", "total_charge": 1, "method": {"search": "A learned potential (OrbMol-v2), with a correction for the solvent that we fitted to DFT, searched at random for the complexes, intermediates and saddles, with protons passing directly or by way of the other molecules. It kept only paths on which the named etchant breaks the named bond, though a water may bind the centre too, and which leave the cluster's other bonds whole. So an attack by another of the molecules, on another bond or on a capping group may be faster. Most of that search ran on a quicker network that we taught to copy the potential, which then refined the lowest. All structures are closed shells, so no path by way of radicals, or of the solid's own electrons and holes, was searched.", "structures_and_vibrations": "B3LYP-D4 in PySCF, in a C-PCM continuum of water with SMD's radii (but at least 2 Å for metals), then converged the lowest candidates, followed each saddle downhill to both its ends by relaxations in short steps, and gave the vibrations, by differences of its forces. Its basis is def2-SVP on H to F, and def2-TZVP on heavier atoms without the main groups' f functions, with diffuse functions on N, chalcogens and halogens. Every structure, vibration and energy here is from DFT or beyond. ", "energies": "Final energies are single points by PySCF, in the def2-TZVPD basis with density fitting, in SMD's continuum of water at 25 °C, with SMD18's radii for Br and I and at least 2 Å for each metal. Elements past Kr have def2's scalar-relativistic core potentials, and there is no other relativity, no spin–orbit coupling and no counterpoise correction. The second continuum is C-PCM, with 1.2 times the van der Waals radii (1.32 Å for H, and at least 2.4 Å for metals) and no surface tensions. The values in a vacuum are on the same structures. There most ions with two or more negative charges don't bind their last electrons, which only the basis holds in. CCSD(T) is a composite estimate of its basis limit in a vacuum, with ωB97M-V's solvation energy added: Hartree–Fock in quadruple zeta, MP2's correlation extrapolated from triple and quadruple zeta (both by PySCF), and Psi4's DLPNO-CCSD(T) less its local MP2 in triple zeta, with its normal cut-offs, but for a tight one on pairs and looser ones on triples. The bases are jun-cc-pV(n+d)Z for H, B to F and Al to Cl, cc-pwCVnZ for the d block, and aug-cc-pwCVnZ less its highest diffuse shell for the heavier p block, with core potentials from Cu on. The d block's outer cores and the heavier p block's d shells are correlated, and other cores are frozen. On 14 small reactions of ours, the local approximation was 0.014 eV (0.6% of their mean size) from canonical CCSD(T) on average, and at most 0.04 eV (3%), and bound every complex a little too weakly.", "charges_and_bond_orders": "Charges, Wiberg's bond orders (both in intrinsic atomic orbitals) and frontier levels are ωB97M-V's in SMD. Atoms are numbered by their lines in that point's own structure, and angles are in degrees.", "free_energies": "A free energy adds to each method's energy the zero-point and thermal terms of a rigid rotor and harmonic oscillator, with Grimme's free-rotor entropy for soft modes, at 1 mol/L. Each state is the lowest arrangement that was found for it, with no symmetry number or entropy of conformers, so values are for one bond. Changes of conformer and of hydrogen bonds, the moves of protons away from an intermediate's centre or within the reactants' and products' complexes, and a metal's uptake of water are all taken to be fast.", "barriers_and_rates": "The barrier is the largest rise in free energy along the path, from the separate reactants, their complex, or any intermediate that is reached before that rise's top. B3LYP-D4, with estimated thermal terms, judges which minima off the path are so reached. But where such a minimum seemed deep enough to raise the barrier, and its way in lay within about 30 kJ/mol of that top, ωB97M-V at 25 °C settles it for all methods. Every method's barrier is along the path that is lowest by ωB97M-V, which needn't be its own lowest. Rates are Eyring's, with no tunnelling or recrossing. The continuum is that of pure water at 25 °C at every temperature, which is a rough stand-in for a hot or concentrated bath, and its own entropy is counted in the energy. Bringing molecules together costs a gas's entropy here, so a barrier from the separate reactants probably grows too fast with temperature, by roughly 15 kJ/mol in 100 K, and these rates give no reliable activation energy."}, "known_errors": "These calculations missed their check against measurements, in every method. On 31 measured rates of molecules in water, ωB97M-V's barriers are 13 kJ/mol (17%) off on average, which is over a hundredfold in rate. It orders 49 of 53 clearly different pairs of molecules' rates rightly, but its differences are about as far off as the measured ones are large. Against 19 etch rates of Si, Ge and their compounds, each taken as one site's barrier, it's 27 kJ/mol (30%) off, and orders only 16 of 21 clear pairs rightly, so it doesn't predict selectivities. Its 22 activation energies are 30 kJ/mol (51%) too low on average. No molecule tested an oxidation, fluoride's attack on Si, or any bond of Si or Ge but Si–O, and nothing tested HfO₂, ZrO₂, a low-k film or any III–V compound but AlN. For four reactions of fluoroborates, ωB97M-V's barriers are 16 kJ/mol (17%) off on average. H₃O⁺ has to stay beside the bond, and one of its own few waters attacks, so its barrier is probably higher than in a bath. Water's own path also runs in such a bath, so a barrier above water's doesn't mean that this etchant slows the step. In our own tests, three new searches in place of the one, with an earlier and less thorough way of following them up, moved 102 barriers by 4 kJ/mol (6%) on average, 13 of them by over 10, and by at most 26. Converging and vibrating the structures again in a triple-zeta basis on every atom moved 21 smaller cases' barriers by 1.2 kJ/mol (1.4%) on average, and by at most 4. The forces leave out the grid's response. Adding it, on a finer grid, moved 34 structures' free energies by 0.3 kJ/mol on average (0.4% of a typical barrier), and by at most 3.", "separate_reactants": {"about": "The zero of every level is the cluster alone at 1 mol/L, and the etchant together with its waters at 1 mol/L, each in the continuum.", "cluster": {"centre": "B2", "centre's_charge": 0.99, "centre's_neighbours": [{"atoms": "B2–O4", "group": "O(Si), which leaves", "length_ang": 1.375, "bond_order": 0.94, "charge": -0.89, "hydrogen_bonds_accepted": 0}, {"atoms": "B2–O1", "group": "OH", "length_ang": 1.367, "bond_order": 1.01, "charge": -0.75, "hydrogen_bonds_accepted": 0, "angle_from_the_leaving_atom": 121}, {"atoms": "B2–O3", "group": "OH", "length_ang": 1.369, "bond_order": 1.0, "charge": -0.75, "hydrogen_bonds_accepted": 0, "angle_from_the_leaving_atom": 119}], "highest_filled_eV": -11.565, "lowest_empty_eV": 0.49}, "etchant_with_its_waters": {"molecules": "H₃O⁺ + 4 H₂O", "highest_filled_eV": -11.973}}, "mechanism": "associative: the centre takes a new group, and the bond breaks afterwards", "lowest_path_found": [{"point": "the reactants' complex", "molecules": "BSiH₅O₆ + H₃O⁺ + 4 H₂O", "energy_without_thermal_terms_by_ωB97M-V_kJ_per_mol": -45.8, "centre": "B6", "centre's_charge": 0.99, "centre's_neighbours": [{"atoms": "B6–O5", "group": "O(Si), which leaves", "length_ang": 1.361, "bond_order": 0.97, "charge": -0.86, "hydrogen_bonds_accepted": 0}, {"atoms": "B6–O7", "group": "OH", "length_ang": 1.378, "bond_order": 0.96, "charge": -0.72, "hydrogen_bonds_accepted": 1, "angle_from_the_leaving_atom": 120}, {"atoms": "B6–O8", "group": "OH", "length_ang": 1.368, "bond_order": 1.02, "charge": -0.74, "hydrogen_bonds_accepted": 0, "angle_from_the_leaving_atom": 121}]}, {"point": "saddle 1", "what": "Between the two ends of its descents, B6–O13 forms.", "unstable_mode_per_cm": "207i", "that_mode_mostly_changes": ["B6–O13"], "free_energy_at_25_C_kJ_per_mol": {"ωB97M-V": 56.9, "PBE0-D3(BJ)": 54.6, "r²SCAN-D4": 51.9, "LC-ωPBE-D3(BJ)": 60.4, "ωB97M-V in C-PCM": 56.6}, "energy_without_thermal_terms_by_ωB97M-V_kJ_per_mol": -15.0, "centre": "B6", "centre's_charge": 0.94, "centre's_neighbours": [{"atoms": "B6–O5", "group": "O(Si), which leaves", "length_ang": 1.39, "bond_order": 0.9, "charge": -0.87, "hydrogen_bonds_accepted": 0}, {"atoms": "B6–O7", "group": "OH", "length_ang": 1.385, "bond_order": 0.97, "charge": -0.76, "hydrogen_bonds_accepted": 0, "angle_from_the_leaving_atom": 119}, {"atoms": "B6–O8", "group": "OH", "length_ang": 1.408, "bond_order": 0.88, "charge": -0.71, "hydrogen_bonds_accepted": 1, "angle_from_the_leaving_atom": 117}, {"atoms": "B6–O13", "group": "OH₂", "length_ang": 2.053, "bond_order": 0.26, "charge": -0.71, "hydrogen_bonds_accepted": 0, "angle_from_the_leaving_atom": 100}]}, {"point": "intermediate 1", "what": "an adduct", "molecules": "BSiH₇O₇ + H₃O⁺ + 3 H₂O", "free_energy_at_25_C_kJ_per_mol": {"ωB97M-V": 45.3, "PBE0-D3(BJ)": 41.1, "r²SCAN-D4": 39.0, "LC-ωPBE-D3(BJ)": 43.9, "ωB97M-V in C-PCM": 54.6}, "energy_without_thermal_terms_by_ωB97M-V_kJ_per_mol": -29.8, "centre": "B6", "centre's_charge": 0.91, "centre's_neighbours": [{"atoms": "B6–O5", "group": "O(Si), which leaves", "length_ang": 1.437, "bond_order": 0.81, "charge": -0.9, "hydrogen_bonds_accepted": 0}, {"atoms": "B6–O7", "group": "OH", "length_ang": 1.427, "bond_order": 0.88, "charge": -0.8, "hydrogen_bonds_accepted": 0, "angle_from_the_leaving_atom": 115}, {"atoms": "B6–O8", "group": "OH", "length_ang": 1.461, "bond_order": 0.78, "charge": -0.71, "hydrogen_bonds_accepted": 1, "angle_from_the_leaving_atom": 110}, {"atoms": "B6–O13", "group": "OH₂", "length_ang": 1.6, "bond_order": 0.55, "charge": -0.63, "hydrogen_bonds_accepted": 0, "angle_from_the_leaving_atom": 109}]}, {"point": "saddle 2", "what": "Between the two ends of its descents, H20 moves from O9 to O5.", "unstable_mode_per_cm": "323i", "that_mode_mostly_changes": ["O9–H20", "O5–H20"], "free_energy_at_25_C_kJ_per_mol": {"ωB97M-V": 60.6, "PBE0-D3(BJ)": 56.6, "r²SCAN-D4": 52.2, "LC-ωPBE-D3(BJ)": 60.1, "ωB97M-V in C-PCM": 65.3}, "energy_without_thermal_terms_by_ωB97M-V_kJ_per_mol": -10.1, "note": "By ωB97M-V, with the thermal terms, it lies under a neighbouring minimum, and so is no barrier from that side.", "centre": "B6", "centre's_charge": 0.92, "centre's_neighbours": [{"atoms": "B6–O5", "group": "OH(Si), which leaves", "length_ang": 1.546, "bond_order": 0.62, "charge": -0.79, "hydrogen_bonds_accepted": 0}, {"atoms": "B6–O7", "group": "OH", "length_ang": 1.416, "bond_order": 0.91, "charge": -0.78, "hydrogen_bonds_accepted": 0, "angle_from_the_leaving_atom": 110}, {"atoms": "B6–O8", "group": "OH", "length_ang": 1.43, "bond_order": 0.86, "charge": -0.76, "hydrogen_bonds_accepted": 1, "angle_from_the_leaving_atom": 106}, {"atoms": "B6–O10", "group": "OH₂", "length_ang": 1.541, "bond_order": 0.61, "charge": -0.6, "hydrogen_bonds_accepted": 0, "angle_from_the_leaving_atom": 106}], "other_changing_bonds": [{"atoms": "O5–H20", "length_ang": 1.143, "bond_order": 0.47}, {"atoms": "O9–H20", "length_ang": 1.285, "bond_order": 0.35}]}, {"point": "intermediate 2", "what": "an adduct", "molecules": "BSiH₈O₇⁺ + 4 H₂O", "free_energy_at_25_C_kJ_per_mol": {"ωB97M-V": 61.8, "PBE0-D3(BJ)": 58.6, "r²SCAN-D4": 54.8, "LC-ωPBE-D3(BJ)": 61.9, "ωB97M-V in C-PCM": 65.8}, "energy_without_thermal_terms_by_ωB97M-V_kJ_per_mol": -10.6, "centre": "B6", "centre's_charge": 0.92, "centre's_neighbours": [{"atoms": "B6–O5", "group": "OH(Si), which leaves", "length_ang": 1.562, "bond_order": 0.6, "charge": -0.78, "hydrogen_bonds_accepted": 0}, {"atoms": "B6–O7", "group": "OH", "length_ang": 1.413, "bond_order": 0.92, "charge": -0.78, "hydrogen_bonds_accepted": 0, "angle_from_the_leaving_atom": 110}, {"atoms": "B6–O8", "group": "OH", "length_ang": 1.427, "bond_order": 0.87, "charge": -0.76, "hydrogen_bonds_accepted": 1, "angle_from_the_leaving_atom": 105}, {"atoms": "B6–O10", "group": "OH₂", "length_ang": 1.532, "bond_order": 0.62, "charge": -0.6, "hydrogen_bonds_accepted": 0, "angle_from_the_leaving_atom": 106}]}, {"point": "saddle 3", "what": "Between the two ends of its descents, B6–O5 breaks and H23 moves from O10 to O12.", "unstable_mode_per_cm": "198i", "that_mode_mostly_changes": ["O5–B6", "O12–H23"], "free_energy_at_25_C_kJ_per_mol": {"ωB97M-V": 63.4, "PBE0-D3(BJ)": 61.0, "r²SCAN-D4": 56.6, "LC-ωPBE-D3(BJ)": 65.8, "ωB97M-V in C-PCM": 71.4}, "energy_without_thermal_terms_by_ωB97M-V_kJ_per_mol": -6.0, "centre": "B6", "centre's_charge": 0.94, "centre's_neighbours": [{"atoms": "B6–O5", "group": "OH(Si), which leaves", "length_ang": 1.856, "bond_order": 0.35, "charge": -0.81, "hydrogen_bonds_accepted": 0}, {"atoms": "B6–O7", "group": "OH", "length_ang": 1.385, "bond_order": 0.97, "charge": -0.75, "hydrogen_bonds_accepted": 0, "angle_from_the_leaving_atom": 103}, {"atoms": "B6–O8", "group": "OH", "length_ang": 1.396, "bond_order": 0.93, "charge": -0.73, "hydrogen_bonds_accepted": 1, "angle_from_the_leaving_atom": 103}, {"atoms": "B6–O10", "group": "OH₂", "length_ang": 1.458, "bond_order": 0.74, "charge": -0.62, "hydrogen_bonds_accepted": 0, "angle_from_the_leaving_atom": 100}], "other_changing_bonds": [{"atoms": "O10–H23", "length_ang": 1.103, "bond_order": 0.52}, {"atoms": "O12–H23", "length_ang": 1.35, "bond_order": 0.3}]}, {"point": "the products' complex", "molecules": "SiH₄O₄ + BH₃O₃ + H₃O⁺ + 3 H₂O", "energy_without_thermal_terms_by_ωB97M-V_kJ_per_mol": -42.4, "centre": "B6", "centre's_charge": 0.99, "centre's_neighbours": [{"atoms": "B6–O5", "group": "OH(Si), which leaves", "length_ang": 3.667, "bond_order": 0, "charge": -0.88, "hydrogen_bonds_accepted": 1}, {"atoms": "B6–O7", "group": "OH", "length_ang": 1.365, "bond_order": 1.03, "charge": -0.74, "hydrogen_bonds_accepted": 0}, {"atoms": "B6–O8", "group": "OH", "length_ang": 1.378, "bond_order": 0.96, "charge": -0.72, "hydrogen_bonds_accepted": 1}, {"atoms": "B6–O10", "group": "OH", "length_ang": 1.372, "bond_order": 0.98, "charge": -0.73, "hydrogen_bonds_accepted": 1}]}], "barrier": {"range_over_the_methods_kJ_per_mol": 14.8, "that_range_as_percent_of_ωB97M-V's_barrier": 23, "by_ωB97M-V_it_runs": "from the separate reactants to saddle 3", "its_parts_by_ωB97M-V_kJ_per_mol": {"energy_in_a_vacuum": -19.2, "the_continuum": 13.2, "zero_point_energy": 8.4, "thermal_enthalpy": -5.5, "minus_T_times_entropy": 66.5}, "the_same_rise_by_the_structures'_B3LYP-D4_kJ_per_mol": 55.9}, "rates": [{"celsius": 25, "barrier_by_ωB97M-V_kJ_per_mol": 63.4, "log10_of_the_rate_per_second_with_1_mol_per_L_of_etchant": {"ωB97M-V": 1.7, "PBE0-D3(BJ)": 2.1, "r²SCAN-D4": 2.9, "LC-ωPBE-D3(BJ)": 1.3, "ωB97M-V in C-PCM": 0.3}, "log10_of_the_dilute_rate_constant_from_the_separate_reactants_by_ωB97M-V_L_per_mol_s": 1.7}, {"celsius": 80, "barrier_by_ωB97M-V_kJ_per_mol": 75.2, "log10_of_the_rate_per_second_with_1_mol_per_L_of_etchant": {"ωB97M-V": 1.7, "PBE0-D3(BJ)": 2.1, "r²SCAN-D4": 2.7, "LC-ωPBE-D3(BJ)": 1.4, "ωB97M-V in C-PCM": 0.6}}, {"celsius": 160, "barrier_by_ωB97M-V_kJ_per_mol": 92.4, "log10_of_the_rate_per_second_with_1_mol_per_L_of_etchant": {"ωB97M-V": 1.8, "PBE0-D3(BJ)": 2.1, "r²SCAN-D4": 2.6, "LC-ωPBE-D3(BJ)": 1.5, "ωB97M-V in C-PCM": 0.9}}], "another_path": {"mechanism": "associative: the centre takes a new group, and the bond breaks afterwards", "points": ["the reactants' complex", "saddle 1", "intermediate 1", {"point": "saddle 4", "what": "Between the two ends of its descents, H22 moves from O10 to O13 and H27 moves from O12 to O5.", "unstable_mode_per_cm": "530i", "that_mode_mostly_changes": ["O5–H27", "O12–H27"], "free_energy_at_25_C_kJ_per_mol": {"ωB97M-V": 69.0, "PBE0-D3(BJ)": 61.6, "r²SCAN-D4": 56.6, "LC-ωPBE-D3(BJ)": 64.3, "ωB97M-V in C-PCM": 77.1}, "energy_without_thermal_terms_by_ωB97M-V_kJ_per_mol": 4.5, "centre": "B6", "centre's_charge": 0.9, "centre's_neighbours": [{"atoms": "B6–O5", "group": "O(Si), which leaves", "length_ang": 1.567, "bond_order": 0.58, "charge": -0.83, "hydrogen_bonds_accepted": 1}, {"atoms": "B6–O7", "group": "OH", "length_ang": 1.433, "bond_order": 0.87, "charge": -0.8, "hydrogen_bonds_accepted": 0, "angle_from_the_leaving_atom": 104}, {"atoms": "B6–O8", "group": "OH", "length_ang": 1.441, "bond_order": 0.84, "charge": -0.79, "hydrogen_bonds_accepted": 0, "angle_from_the_leaving_atom": 108}, {"atoms": "B6–O10", "group": "OH", "length_ang": 1.491, "bond_order": 0.73, "charge": -0.73, "hydrogen_bonds_accepted": 1, "angle_from_the_leaving_atom": 106}], "other_changing_bonds": [{"atoms": "O5–H27", "length_ang": 1.213, "bond_order": 0.39}, {"atoms": "O10–H22", "length_ang": 1.409, "bond_order": 0.26}, {"atoms": "O12–H27", "length_ang": 1.199, "bond_order": 0.42}, {"atoms": "O13–H22", "length_ang": 1.078, "bond_order": 0.57}]}, {"point": "intermediate 3", "what": "an adduct", "molecules": "BSiH₇O₇ + H₃O⁺ + 3 H₂O", "free_energy_at_25_C_kJ_per_mol": {"ωB97M-V": 64.4, "PBE0-D3(BJ)": 61.9, "r²SCAN-D4": 58.5, "LC-ωPBE-D3(BJ)": 63.8, "ωB97M-V in C-PCM": 73.3}, "energy_without_thermal_terms_by_ωB97M-V_kJ_per_mol": -1.2, "centre": "B6", "centre's_charge": 0.92, "centre's_neighbours": [{"atoms": "B6–O5", "group": "OH(Si), which leaves", "length_ang": 1.713, "bond_order": 0.44, "charge": -0.79, "hydrogen_bonds_accepted": 0}, {"atoms": "B6–O7", "group": "OH", "length_ang": 1.441, "bond_order": 0.81, "charge": -0.71, "hydrogen_bonds_accepted": 1, "angle_from_the_leaving_atom": 104}, {"atoms": "B6–O8", "group": "OH", "length_ang": 1.415, "bond_order": 0.91, "charge": -0.78, "hydrogen_bonds_accepted": 0, "angle_from_the_leaving_atom": 103}, {"atoms": "B6–O13", "group": "OH", "length_ang": 1.425, "bond_order": 0.86, "charge": -0.74, "hydrogen_bonds_accepted": 1, "angle_from_the_leaving_atom": 107}]}, {"point": "saddle 5", "what": "Between the two ends of its descents, B6–O5 breaks.", "unstable_mode_per_cm": "116i", "that_mode_mostly_changes": ["O5–B6"], "free_energy_at_25_C_kJ_per_mol": {"ωB97M-V": 64.5, "PBE0-D3(BJ)": 62.6, "r²SCAN-D4": 59.5, "LC-ωPBE-D3(BJ)": 65.1, "ωB97M-V in C-PCM": 73.7}, "energy_without_thermal_terms_by_ωB97M-V_kJ_per_mol": -1.1, "centre": "B6", "centre's_charge": 0.93, "centre's_neighbours": [{"atoms": "B6–O5", "group": "OH(Si), which leaves", "length_ang": 1.807, "bond_order": 0.38, "charge": -0.81, "hydrogen_bonds_accepted": 0}, {"atoms": "B6–O7", "group": "OH", "length_ang": 1.428, "bond_order": 0.83, "charge": -0.71, "hydrogen_bonds_accepted": 1, "angle_from_the_leaving_atom": 103}, {"atoms": "B6–O8", "group": "OH", "length_ang": 1.405, "bond_order": 0.93, "charge": -0.77, "hydrogen_bonds_accepted": 0, "angle_from_the_leaving_atom": 102}, {"atoms": "B6–O13", "group": "OH", "length_ang": 1.415, "bond_order": 0.88, "charge": -0.73, "hydrogen_bonds_accepted": 1, "angle_from_the_leaving_atom": 105}]}, "the products' complex"], "barrier_at_25_C_kJ_per_mol": {"ωB97M-V": 69.0, "PBE0-D3(BJ)": 62.6, "r²SCAN-D4": 59.5, "LC-ωPBE-D3(BJ)": 65.1, "ωB97M-V in C-PCM": 77.1}}, "net_reaction": {"about": "That bond's reaction with the neutral reagent, between separate molecules in the continuum with no explicit water, each at 1 mol/L but for water, which is pure. Against eight measured equilibria, ωB97M-V's net reactions are 28 kJ/mol (109%) too favourable for the four in which HF replaces a borate's OH, and 6 (47%) off on average for the rest.", "smiles": "O + OB(O)O[Si](O)(O)O >> OB(O)O + O[Si](O)(O)O", "free_energy_at_25_C_kJ_per_mol": {"ωB97M-V": -10.5, "PBE0-D3(BJ)": -11.5, "r²SCAN-D4": -11.2, "LC-ωPBE-D3(BJ)": -10.7, "CCSD(T)": -9.6, "ωB97M-V in C-PCM": -9.5}, "energy_without_thermal_terms_by_ωB97M-V_kJ_per_mol": 4.2}, "other_saddles_or_held_points": {"about": "These are the structures' own B3LYP-D4 energies, with no thermal terms, above the reactants' complex. None is on the paths above.", "list": [{"between": ["intermediate 3", "intermediate 2"], "is_a_saddle": true, "energy_kJ_per_mol": 53.6, "changing_bonds_ang": ["O–H 1.25", "O–H 1.18"]}, {"between": ["intermediate 1", "an adduct"], "is_a_saddle": true, "energy_kJ_per_mol": 60.4, "changing_bonds_ang": ["O–H 1.18", "O–H 1.24"]}]}, "starts_in_the_search": 9366, "series": ["B–OSi(OH)₃, with OH or F on the centre, in which what changes is the number of F groups on the centre", "B(OH)₂ bound to a bridge, in which what changes is the group that leaves", "B(OH)₂–OSi(OH)₃ with each etchant"], "structures_ang": {"the separate cluster": ["O 2.422 1.452 0.560", "B 1.533 0.458 0.258", "O 1.956 -0.838 0.142", "O 0.203 0.745 0.060", "Si -1.135 -0.137 -0.262", "O -1.400 -1.011 1.094", "O -0.992 -1.056 -1.603", "O -2.360 0.864 -0.652", "H 2.009 2.328 0.617", "H 2.907 -0.954 0.293", "H -2.158 -1.614 1.121", "H -0.351 -1.783 -1.606", "H -2.633 1.546 -0.021"], "the reactants' complex": ["O -0.088 -2.393 0.216", "Si -1.158 -1.600 -0.706", "O -0.436 -0.633 -1.812", "O -2.158 -2.674 -1.425", "O -2.199 -0.672 0.139", "B -2.405 0.140 1.211", "O -1.413 0.319 2.151", "O -3.597 0.788 1.385", "O -0.878 2.083 -1.561", "O 2.232 -0.187 -1.638", "O 1.467 2.056 -0.560", "O 2.298 -1.306 0.811", "O 1.230 1.016 1.785", "H 0.795 -2.008 0.459", "H 0.551 -0.552 -1.839", "H -1.769 -3.346 -2.005", "H -1.694 0.878 2.893", "H -4.241 0.595 0.687", "H -1.579 2.266 -0.915", "H -0.909 1.109 -1.717", "H 1.495 1.529 2.565", "H 2.486 -0.700 -0.830", "H 2.925 -0.321 -2.303", "H 1.862 1.265 -1.059", "H 0.505 2.156 -0.929", "H 2.067 -0.498 1.328", "H 2.948 -1.801 1.333", "H 1.377 1.731 0.406", "H 0.286 0.762 1.927"], "saddle 1": ["O 3.424 -0.116 0.650", "Si 1.823 0.134 0.469", "O 1.576 0.487 -1.101", "O 1.321 1.407 1.398", "O 0.971 -1.142 0.941", "B -0.220 -1.794 1.239", "O -0.286 -3.172 1.123", "O -1.034 -1.204 2.224", "O 0.451 -1.468 -2.554", "O -2.109 1.434 -0.344", "O -0.125 2.602 -1.688", "O -1.235 1.352 2.027", "O -1.343 -1.288 -0.404", "H 3.779 -0.304 1.533", "H 1.226 -0.228 -1.697", "H 1.813 2.244 1.388", "H 0.392 -3.529 0.531", "H -1.796 -1.749 2.475", "H 0.165 -1.251 -3.456", "H -2.988 1.787 -0.551", "H 0.958 -2.292 -2.635", "H -1.448 1.931 -0.908", "H -1.670 1.465 1.091", "H -0.232 2.672 -2.649", "H 0.546 1.894 -1.552", "H -0.257 1.533 1.873", "H -1.263 0.346 2.205", "H -0.801 -1.399 -1.215", "H -1.639 -0.352 -0.415"], "intermediate 1": ["O 1.398 1.291 -0.537", "Si 1.691 -0.300 -0.263", "O 3.109 -0.364 0.552", "O 1.785 -1.027 -1.739", "O 0.537 -1.046 0.552", "B -0.838 -1.433 0.707", "O -1.044 -2.831 0.900", "O -1.449 -0.655 1.782", "O -0.542 -2.199 -2.668", "O -1.291 1.597 -1.102", "O 1.051 2.672 1.828", "O -1.421 1.825 1.492", "O -1.638 -1.036 -0.621", "H 1.377 1.872 0.260", "H 3.394 -1.211 0.928", "H 2.440 -0.712 -2.381", "H -0.486 -3.363 0.315", "H -2.331 -0.981 2.019", "H -0.511 -3.167 -2.613", "H -1.672 2.122 -1.823", "H 0.371 -1.893 -2.462", "H -0.310 1.651 -1.176", "H -1.488 1.896 0.488", "H 1.163 3.635 1.876", "H 1.550 2.313 2.581", "H -0.500 2.165 1.721", "H -1.437 0.782 1.671", "H -1.298 -1.538 -1.437", "H -1.610 -0.066 -0.849"], "saddle 2": ["O -1.668 0.144 -1.933", "Si -1.825 -0.725 -0.559", "O -2.410 0.141 0.670", "O -2.833 -1.995 -0.679", "O -0.270 -1.253 -0.191", "B 1.061 -1.031 -0.946", "O 2.029 -1.971 -0.518", "O 0.713 -0.966 -2.331", "O 0.175 -1.721 2.145", "O 1.605 0.333 -0.482", "O 0.079 2.358 -1.178", "O 1.377 0.660 2.105", "O -0.780 2.154 1.441", "H -0.874 -0.128 -2.453", "H -1.876 0.908 1.006", "H -2.721 -2.628 -1.404", "H 1.789 -2.873 -0.772", "H 1.482 -0.874 -2.911", "H 0.706 -0.906 2.355", "H -0.071 -1.543 0.897", "H 0.773 -2.478 2.258", "H 1.089 1.130 -0.825", "H 1.652 0.441 0.523", "H -0.661 1.960 -1.675", "H 0.408 3.096 -1.715", "H 2.063 1.060 2.660", "H 0.628 1.308 2.051", "H -1.152 2.921 1.904", "H -0.487 2.477 0.558"], "intermediate 2": ["O -1.678 0.125 -1.932", "Si -1.837 -0.729 -0.553", "O -2.410 0.138 0.678", "O -2.836 -2.005 -0.659", "O -0.271 -1.255 -0.191", "B 1.075 -1.023 -0.949", "O 2.035 -1.967 -0.519", "O 0.716 -0.960 -2.328", "O 0.167 -1.746 2.178", "O 1.604 0.335 -0.476", "O 0.094 2.365 -1.179", "O 1.379 0.668 2.095", "O -0.788 2.154 1.432", "H -0.876 -0.137 -2.446", "H -1.874 0.909 1.007", "H -2.745 -2.629 -1.396", "H 1.811 -2.863 -0.806", "H 1.479 -0.852 -2.914", "H 0.697 -0.934 2.380", "H -0.086 -1.546 0.843", "H 0.767 -2.499 2.301", "H 1.091 1.132 -0.822", "H 1.644 0.442 0.534", "H -0.643 1.984 -1.692", "H 0.438 3.106 -1.702", "H 2.073 1.083 2.630", "H 0.626 1.310 2.045", "H -1.160 2.923 1.891", "H -0.490 2.474 0.550"], "saddle 3": ["O -1.556 0.439 -1.933", "Si -1.798 -0.499 -0.615", "O -2.337 0.339 0.657", "O -2.932 -1.650 -0.826", "O -0.299 -1.172 -0.329", "B 1.316 -0.792 -1.161", "O 2.072 -1.917 -0.878", "O 0.939 -0.550 -2.484", "O 0.237 -2.083 2.089", "O 1.691 0.431 -0.462", "O 0.253 2.556 -1.014", "O 1.433 0.425 1.975", "O -0.608 2.192 1.595", "H -0.753 0.193 -2.447", "H -1.760 1.047 1.047", "H -2.853 -2.266 -1.570", "H 2.427 -1.947 0.022", "H 0.932 -1.356 -3.021", "H -0.523 -2.230 2.676", "H -0.138 -1.602 0.564", "H 0.782 -2.884 2.161", "H 1.214 1.270 -0.759", "H 1.626 0.405 0.639", "H -0.500 2.209 -1.530", "H 0.604 3.310 -1.515", "H 0.689 1.074 2.048", "H 1.041 -0.455 2.184", "H -0.909 2.933 2.142", "H -0.294 2.577 0.745"], "the products' complex": ["O -1.371 0.245 -1.671", "Si -2.118 -0.615 -0.492", "O -2.407 0.250 0.843", "O -3.605 -1.091 -0.977", "O -1.162 -1.894 -0.072", "B 2.019 -0.538 -1.292", "O 2.825 -1.605 -1.018", "O 1.132 -0.606 -2.344", "O 0.451 -1.923 2.131", "O 2.072 0.600 -0.527", "O 0.137 2.453 -0.899", "O 1.444 0.392 2.027", "O -0.522 2.022 1.682", "H -0.503 -0.092 -2.004", "H -1.740 0.887 1.198", "H -3.696 -1.582 -1.807", "H 3.423 -1.459 -0.269", "H 1.168 -1.444 -2.830", "H -0.172 -1.968 1.364", "H -0.843 -2.505 -0.755", "H -0.090 -2.083 2.921", "H 1.427 1.314 -0.778", "H 1.818 0.442 1.094", "H -0.555 1.881 -1.297", "H 0.194 3.249 -1.450", "H 0.672 1.059 2.015", "H 1.025 -0.563 2.117", "H -0.735 2.753 2.283", "H -0.288 2.419 0.805"], "saddle 4": ["O -0.737 0.583 3.151", "Si -0.786 0.390 1.537", "O -1.776 1.537 0.971", "O -1.275 -1.120 1.075", "O 0.709 0.535 0.854", "B 1.957 -0.322 1.262", "O 2.991 0.642 1.499", "O 1.607 -1.101 2.422", "O -2.839 0.954 -1.468", "O 2.241 -1.219 0.106", "O -0.557 -0.024 -2.583", "O 1.056 1.598 -1.280", "O 0.151 -1.983 -0.994", "H -0.037 0.071 3.592", "H -2.200 1.387 0.089", "H -2.136 -1.467 1.356", "H 3.792 0.217 1.833", "H 1.279 -1.982 2.194", "H -3.218 1.712 -1.943", "H -1.450 0.292 -2.285", "H -3.569 0.318 -1.387", "H 1.097 -1.682 -0.574", "H 2.820 -0.785 -0.538", "H -0.599 -0.125 -3.547", "H 0.731 2.515 -1.295", "H 0.477 1.068 -1.907", "H 0.872 1.116 -0.199", "H -0.498 -1.832 -0.248", "H -0.101 -1.295 -1.692"], "intermediate 3": ["O -0.246 -1.973 -0.967", "Si 0.097 -0.486 -1.511", "O 1.635 -0.038 -1.279", "O -0.163 -0.357 -3.115", "O -0.959 0.580 -0.760", "B -1.322 0.912 0.880", "O -1.061 -0.329 1.564", "O -2.659 1.376 0.833", "O 1.261 -1.070 2.225", "O 2.154 1.081 1.130", "O 1.664 -3.117 0.636", "O -1.881 2.529 -2.178", "O -0.387 1.897 1.311", "H 0.423 -2.451 -0.422", "H 1.914 0.395 -0.434", "H -0.919 -0.813 -3.515", "H -1.667 -1.045 1.325", "H -3.283 0.698 0.538", "H 0.280 -0.813 1.989", "H 1.489 -1.874 1.657", "H 1.794 -0.280 1.874", "H 2.870 1.675 1.401", "H 1.290 1.564 1.245", "H 2.543 -3.183 0.228", "H 1.491 -3.989 1.029", "H -2.849 2.485 -2.246", "H -1.324 1.338 -1.339", "H -1.565 2.504 -3.096", "H -0.620 2.783 0.998"], "saddle 5": ["O -0.187 -2.030 -1.028", "Si 0.141 -0.529 -1.542", "O 1.670 -0.068 -1.245", "O -0.135 -0.521 -3.151", "O -0.941 0.523 -0.830", "B -1.389 0.878 0.884", "O -1.145 -0.369 1.537", "O -2.710 1.335 0.742", "O 1.175 -1.129 2.237", "O 2.091 1.035 1.202", "O 1.681 -3.147 0.650", "O -1.825 2.380 -2.425", "O -0.458 1.858 1.304", "H 0.474 -2.493 -0.463", "H 1.912 0.357 -0.386", "H 0.031 0.290 -3.655", "H -1.784 -1.063 1.320", "H -3.328 0.640 0.475", "H 0.204 -0.879 1.986", "H 1.430 -1.923 1.665", "H 1.710 -0.326 1.912", "H 2.796 1.622 1.515", "H 1.226 1.520 1.288", "H 2.581 -3.189 0.285", "H 1.508 -4.027 1.023", "H -2.119 3.171 -1.945", "H -1.311 1.253 -1.426", "H -2.607 2.086 -2.921", "H -0.690 2.744 0.991"]}, "run_times": ["search by a learned potential (OrbMol-v2) plus a model of solvation (29 atoms): 1,167 s on 32 vCPUs (Intel Xeon).", "convergence of saddles, with the descents to their ends, by B3LYP-D4 in C-PCM water, in PySCF, 8 runs (29 atoms): 326 to 2,070 s each on 8 vCPUs (AMD EPYC, Intel Xeon).", "relaxation of the lowest candidates by B3LYP-D4 in C-PCM water, in PySCF, 5 runs (29 atoms): 406 to 481 s each on 8 vCPUs (AMD EPYC).", "vibrations by B3LYP-D4 in C-PCM water, in PySCF, 10 runs (29 atoms): 494 to 840 s each on 32 vCPUs (AMD EPYC, Intel Xeon).", "def2-TZVPD single points in PySCF, in four functionals in SMD water, and in ωB97M-V also in C-PCM and a vacuum, 11 runs (29 atoms): 540 to 850 s each on 8 vCPUs (AMD EPYC, Intel Xeon).", "search by a learned potential (OrbMol-v2) plus a model of solvation, 2 runs (13 to 16 atoms): 172 to 562 s each on 16 vCPUs (AMD EPYC).", "relaxation of the lowest candidates by B3LYP-D4 in C-PCM water, in PySCF, 5 runs (3 to 16 atoms): 17 to 233 s each on 4 vCPUs (AMD EPYC).", "vibrations by B3LYP-D4 in C-PCM water, in PySCF (13 atoms): 165 s on 16 vCPUs (AMD EPYC).", "vibrations by B3LYP-D4 in C-PCM water, in PySCF, 4 runs (3 to 16 atoms): 7 to 362 s each on 4 vCPUs (AMD EPYC).", "search by a learned potential (OrbMol-v2) plus a model of solvation, 3 runs (3 to 9 atoms): 10 to 208 s each on 4 vCPUs (AMD EPYC).", "def2-TZVPD single points in PySCF, in four functionals in SMD water, and in ωB97M-V also in C-PCM and a vacuum, 5 runs (3 to 16 atoms): 18 to 234 s each on 4 vCPUs (AMD EPYC, Intel Xeon)."]}